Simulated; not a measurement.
{"material": "amorphous SiO₂/largely crystalline HfO₂ with an oxide layer of 50% Ce and 50% Sc", "family": "dipole layers between amorphous silica and largely crystalline hafnia", "design": {"dopant": "Sc", "codopant": "Ce", "share": 50}, "added_cations_1e14_per_cm2": {"Ce": 3.63, "Sc": 3.63}, "method": "Learned potentials made this structure. NEP89 quenched the two films, and PET-MAD relaxed them, and then, with every mass set to 25 u, melted the middle of the stack at 5000 K, held it at 3200 K for 4.5 ps, cooled it to 1400 K in 9 ps and then to 100 K, and relaxed it. r²SCAN at 500 eV (PAW, Γ point, dipole correction) then relaxed it for up to 12 steps, towards 0.12 eV/Å. Atoms tagged 0 stayed where the potentials put them, and those tagged 2 moved as one body. The undoped stacks' and crystalline oxides' values were calculated beforehand in the DFT code, with the same PAW files. A threshold shift is the vacuum step of a blank, which is the same stack with a layer of HfO₂, less this stack's.", "check_against_measurements": "This method missed its check: for six elements, differences between mean shifts were 0.32 V off, where 0.25 was allowed and predicting no change gives 0.44. That supports a large change's direction, and not its size. The other quantities are unchecked. No measured shift was compared for Ce. Measured with Sc alone, in other stacks: −0.05 V for a whole film of its oxide, with fixed charge taken out (Adachi et al., ECS Transactions 11(4), 157, 2007).", "limits": "There is no silicon channel, gate metal or fixed charge, and the layer was put at the interface by hand. The potentials have no explicit long-range electrostatics. PET-MAD's energies favour large dipoles more than r²SCAN's do, so it probably exaggerates differences between layers. The slab's free faces can set its gap. The melt's height is fixed by an assumed volume for each oxide, which the added thickness mostly repeats.", "note": "This is one small glass. Its step scatters from glass to glass by 0.6 to 1.2 V, depending on the layer, so only the mean of many is a prediction. A state's shares are as the DFT code divides it among the atoms, and another division would give other shares.", "zero_of_the_shifts": "The blank only adds HfO₂ to HfO₂, which should shift nothing, yet its vacuum step lies 0.26 ± 0.05 V from that of the stack with no layer, for an unknown cause. So the zero of these shifts is unsure by about that much, and those from the blank were mostly more negative than the measured ones.", "threshold_shift_of_all_cells_V": {"mean": -0.417, "standard_error": 0.062, "cells": 126, "mean_from_the_stack_with_no_layer": -0.152}, "r2SCAN": {"vacuum_step_hafnia_less_silica_eV": -0.484, "slab_gap_eV": 0.811, "highest_filled_state_shares": {"O": 0.94, "Si": 0.0, "Hf": 0.05, "Ce": 0.0, "Sc": 0.0}, "lowest_empty_state_shares": {"O": 0.04, "Si": 0.0, "Hf": 0.0, "Ce": 0.96, "Sc": 0.0}, "threshold_shift_V": -0.432, "largest_force_left_eV_per_angstrom": 0.106, "dopants": {"Ce": {"effective_coordination_number": 4.7, "oxygen_bond_angstrom": 2.226, "share_of_its_oxygens_on_Si": 0.55, "share_of_its_oxygens_on_Hf": 0.45}, "Sc": {"effective_coordination_number": 4.73, "oxygen_bond_angstrom": 2.064, "share_of_its_oxygens_on_Si": 0.4, "share_of_its_oxygens_on_Hf": 0.47}}, "Si_O_Si_bridges": 41, "oxygens_on_one_Si": 14, "O_O_bonds": 0}, "structure_from_the_learned_potentials": {"cell_angstrom": [10.5, 10.5, 30.0], "elements": "O O O O O O O O O O Si O O Si O Si O Si Si Si O O Si O Si Si O O O O O O O O O Si Si Si Si O O O O Si Si Si Si O O O O O O Si O Si Si Si O Si Si O O O Si O O O O O O O O O Hf O O Hf O O O O Hf Hf O Hf Hf O O O O O O O Hf Hf Hf O O O Hf O O O O Hf O O O O O Hf Hf O O O O Hf O O O Hf Hf O O Hf Hf O O O Hf O Hf O O Hf Hf O Hf O Hf O O O Ce Ce O O Ce Sc O Sc O O O O O Sc O Ce O O O O O Sc", "tags": "1111110101100110011011001100011111101000000011001010110101000101010000002122121222221111211211111221122111122212122222112121221122222111112122111111111111111111111111", "positions_angstrom": [[0.753, 8.802, 11.912], [2.738, 6.022, 13.219], [8.823, 9.543, 10.993], [0.901, 0.383, 10.668], [9.944, 5.294, 11.56], [6.78, 0.041, 13.787], [4.453, 9.65, 7.191], [10.045, 2.489, 11.129], [8.537, 1.467, 6.742], [8.345, 7.095, 10.664], [4.213, 5.779, 12.633], [7.376, 3.233, 5.429], [0.946, 4.693, 7.431], [3.783, 2.76, 13.323], [3.436, 3.103, 14.86], [6.876, 3.673, 9.353], [5.668, 2.308, 6.954], [5.597, 0.419, 12.754], [0.344, 1.746, 9.95], [7.638, 4.477, 6.47], [7.595, 4.597, 10.464], [6.996, 2.112, 9.754], [7.037, 1.801, 6.214], [3.736, 7.984, 9.25], [9.824, 2.373, 12.737], [10.447, 9.466, 10.658], [4.227, 7.091, 6.843], [0.634, 2.072, 7.022], [2.06, 8.692, 7.324], [7.453, 8.224, 12.892], [8.248, 2.398, 13.093], [4.392, 6.336, 11.12], [5.857, 0.356, 11.142], [4.356, 4.137, 12.589], [0.329, 6.338, 13.912], [10.15, 5.696, 7.455], [1.843, 6.52, 14.474], [1.544, 3.213, 7.76], [5.978, 0.838, 9.601], [6.539, 0.26, 5.837], [0.088, 8.867, 9.157], [5.784, 6.479, 8.82], [7.687, 3.846, 7.968], [4.573, 2.698, 8.08], [0.854, 5.339, 16.998], [5.039, 7.309, 10.008], [0.469, 8.68, 7.575], [9.09, 5.178, 6.33], [6.148, 8.331, 10.629], [5.279, 3.87, 8.995], [4.449, 9.762, 13.046], [10.352, 9.984, 6.799], [5.202, 1.944, 13.195], [7.678, 8.374, 11.332], [9.738, 0.863, 8.929], [9.96, 5.203, 13.186], [5.798, 6.813, 7.212], [8.872, 5.639, 10.409], [4.536, 1.378, 9.036], [9.944, 0.983, 7.329], [3.575, 8.362, 7.661], [8.463, 5.271, 13.763], [6.461, 5.6, 6.383], [2.264, 8.057, 14.796], [6.073, 9.755, 7.054], [2.589, 1.787, 12.824], [9.519, 5.755, 8.948], [6.605, 8.215, 6.902], [3.15, 3.108, 7.419], [6.627, 10.364, 8.47], [1.504, 2.949, 9.348], [10.481, 7.232, 7.058], [4.571, 1.319, 22.753], [5.126, 8.89, 15.838], [1.069, 8.04, 24.143], [1.066, 9.294, 22.56], [9.405, 8.783, 18.819], [6.318, 5.455, 23.042], [6.54, 10.444, 20.959], [1.071, 6.568, 22.755], [6.317, 4.081, 24.513], [8.065, 9.296, 22.56], [9.818, 5.457, 23.043], [4.571, 2.788, 24.145], [2.636, 2.208, 17.228], [0.823, 4.031, 20.317], [8.115, 1.484, 20.453], [9.909, 5.418, 20.966], [8.068, 6.571, 22.753], [2.812, 10.3, 20.722], [8.58, 1.3, 18.484], [1.072, 4.043, 22.563], [4.496, 4.838, 18.76], [6.204, 5.282, 20.963], [3.256, 9.007, 16.475], [0.791, 9.296, 20.372], [4.816, 3.835, 20.504], [2.82, 1.641, 24.57], [2.818, 4.082, 24.521], [1.462, 2.264, 19.98], [7.984, 4.561, 20.214], [9.814, 1.642, 24.57], [2.82, 6.892, 24.571], [6.653, 2.82, 20.655], [8.014, 6.706, 19.695], [8.877, 3.075, 17.385], [9.86, 7.976, 21.028], [6.318, 9.332, 24.518], [8.069, 1.324, 22.744], [4.569, 6.571, 22.751], [6.518, 9.121, 18.942], [9.816, 0.206, 23.044], [3.186, 6.404, 19.174], [6.317, 6.89, 24.57], [9.818, 6.892, 24.569], [4.575, 9.295, 22.558], [4.566, 4.043, 22.562], [2.818, 0.206, 23.043], [2.793, 4.972, 20.837], [9.401, 2.933, 20.617], [1.068, 1.319, 22.76], [2.649, 1.138, 18.929], [4.57, 8.04, 24.143], [3.968, 9.997, 18.224], [2.819, 9.333, 24.512], [8.069, 2.79, 24.139], [4.765, 9.511, 20.134], [5.715, 1.339, 16.932], [8.069, 4.048, 22.557], [6.323, 1.639, 24.567], [8.068, 8.04, 24.144], [9.817, 4.084, 24.514], [6.321, 0.203, 23.042], [1.084, 10.288, 18.53], [1.573, 5.068, 18.49], [10.012, 6.725, 19.2], [8.061, 8.622, 20.413], [0.115, 3.958, 16.503], [1.069, 2.792, 24.147], [2.259, 0.078, 15.284], [2.82, 5.454, 23.047], [9.814, 9.333, 24.515], [9.59, 0.048, 20.897], [4.338, 2.174, 19.438], [1.982, 10.086, 13.173], [6.808, 4.014, 14.017], [1.445, 7.515, 19.693], [4.358, 7.663, 20.156], [1.456, 2.284, 15.46], [5.831, 8.393, 13.936], [1.954, 5.547, 15.782], [6.318, 9.966, 17.151], [7.245, 3.798, 18.322], [5.353, 6.438, 13.553], [5.75, 4.472, 15.623], [10.093, 1.414, 16.299], [10.465, 6.66, 17.209], [8.406, 0.952, 14.791], [8.122, 10.048, 16.257], [5.047, 3.186, 17.218], [7.868, 2.753, 15.671], [3.154, 7.361, 17.446], [9.606, 4.596, 18.748], [10.375, 1.062, 13.56], [0.084, 3.676, 13.45], [9.679, 10.356, 17.578]]}, "structure_after_r2SCAN": {"cell_angstrom": [10.5, 10.5, 30.0], "elements": "O O O O O O O O O O Si O O Si O Si O Si Si Si O O Si O Si Si O O O O O O O O O Si Si Si Si O O O O Si Si Si Si O O O O O O Si O Si Si Si O Si Si O O O Si O O O O O O O O O Hf O O Hf O O O O Hf Hf O Hf Hf O O O O O O O Hf Hf Hf O O O Hf O O O O Hf O O O O O Hf Hf O O O O Hf O O O Hf Hf O O Hf Hf O O O Hf O Hf O O Hf Hf O Hf O Hf O O O Ce Ce O O Ce Sc O Sc O O O O O Sc O Ce O O O O O Sc", "tags": "1111110101100110011011001100011111101000000011001010110101000101010000002122121222221111211211111221122111122212122222112121221122222111112122111111111111111111111111", "positions_angstrom": [[0.608, 8.799, 11.881], [2.531, 6.07, 13.094], [8.722, 9.584, 10.938], [0.835, 0.392, 10.69], [9.903, 5.324, 11.499], [6.551, 0.049, 13.708], [4.453, 9.65, 7.191], [9.972, 2.549, 11.027], [8.537, 1.467, 6.742], [8.289, 7.136, 10.624], [4.032, 5.827, 12.575], [7.376, 3.233, 5.429], [0.946, 4.693, 7.431], [3.578, 2.803, 13.241], [3.21, 3.122, 14.775], [6.876, 3.673, 9.353], [5.668, 2.308, 6.954], [5.392, 0.444, 12.678], [0.334, 1.762, 9.934], [7.638, 4.477, 6.47], [7.553, 4.631, 10.454], [6.994, 2.113, 9.763], [7.037, 1.801, 6.214], [3.736, 7.984, 9.25], [9.656, 2.402, 12.608], [10.342, 9.487, 10.625], [4.227, 7.091, 6.843], [0.634, 2.072, 7.022], [2.06, 8.692, 7.324], [7.408, 8.25, 12.897], [8.076, 2.381, 12.897], [4.302, 6.29, 11.049], [5.786, 0.339, 11.11], [4.184, 4.186, 12.554], [0.098, 6.417, 13.806], [10.15, 5.696, 7.455], [1.62, 6.58, 14.333], [1.544, 3.213, 7.76], [5.978, 0.838, 9.601], [6.539, 0.26, 5.837], [0.088, 8.867, 9.157], [5.784, 6.479, 8.82], [7.687, 3.846, 7.968], [4.573, 2.698, 8.08], [0.48, 5.383, 16.764], [5.008, 7.284, 10.004], [0.469, 8.68, 7.575], [9.09, 5.178, 6.33], [6.072, 8.318, 10.669], [5.279, 3.87, 8.995], [4.238, 9.798, 12.935], [10.352, 9.984, 6.799], [4.988, 1.97, 13.084], [7.612, 8.39, 11.335], [9.738, 0.863, 8.929], [9.773, 5.239, 13.11], [5.798, 6.813, 7.212], [8.821, 5.68, 10.378], [4.536, 1.378, 9.036], [9.944, 0.983, 7.329], [3.575, 8.362, 7.661], [8.252, 5.295, 13.588], [6.461, 5.6, 6.383], [2.039, 8.122, 14.616], [6.073, 9.755, 7.054], [2.394, 1.864, 12.687], [9.519, 5.755, 8.948], [6.605, 8.215, 6.902], [3.15, 3.108, 7.419], [6.627, 10.364, 8.47], [1.504, 2.949, 9.348], [10.481, 7.232, 7.058], [4.069, 1.363, 22.494], [4.879, 8.952, 15.708], [0.566, 8.084, 23.883], [0.564, 9.338, 22.3], [8.982, 8.816, 18.59], [5.815, 5.5, 22.783], [6.032, 10.538, 20.715], [0.569, 6.612, 22.495], [5.815, 4.125, 24.253], [7.563, 9.34, 22.3], [9.316, 5.501, 22.783], [4.068, 2.832, 23.885], [2.223, 2.3, 17.054], [0.359, 4.091, 20.079], [7.617, 1.536, 20.207], [9.431, 5.462, 20.699], [7.566, 6.615, 22.493], [2.338, 10.363, 20.495], [8.102, 1.329, 18.232], [0.569, 4.087, 22.303], [4.026, 4.882, 18.506], [5.715, 5.336, 20.698], [3.001, 9.071, 16.311], [0.321, 9.315, 20.147], [4.328, 3.893, 20.268], [2.318, 1.685, 24.311], [2.316, 4.126, 24.261], [0.942, 2.311, 19.723], [7.502, 4.626, 19.943], [9.311, 1.686, 24.31], [2.318, 6.936, 24.311], [6.171, 2.89, 20.335], [7.557, 6.744, 19.422], [8.495, 3.119, 17.203], [9.393, 7.995, 20.786], [5.816, 9.376, 24.258], [7.567, 1.368, 22.484], [4.066, 6.615, 22.492], [6.104, 9.183, 18.736], [9.314, 0.25, 22.784], [2.742, 6.469, 18.958], [5.815, 6.934, 24.31], [9.316, 6.936, 24.309], [4.072, 9.339, 22.298], [4.063, 4.088, 22.302], [2.316, 0.25, 22.783], [2.326, 5.027, 20.593], [8.898, 2.991, 20.322], [0.565, 1.363, 22.5], [2.185, 1.193, 18.747], [4.068, 8.084, 23.883], [3.554, 10.093, 18.03], [2.316, 9.377, 24.252], [7.566, 2.834, 23.879], [4.308, 9.573, 19.931], [5.322, 1.426, 16.686], [7.566, 4.092, 22.297], [5.821, 1.683, 24.308], [7.565, 8.085, 23.884], [9.315, 4.128, 24.254], [5.818, 0.248, 22.782], [0.677, 10.313, 18.308], [1.152, 5.108, 18.263], [9.558, 6.773, 18.927], [7.603, 8.646, 20.187], [-0.262, 4.011, 16.25], [0.566, 2.836, 23.887], [2.011, 0.137, 15.121], [2.317, 5.498, 22.788], [9.311, 9.377, 24.255], [9.093, 0.076, 20.626], [3.864, 2.225, 19.224], [1.826, 10.125, 13.07], [6.598, 4.011, 13.844], [0.992, 7.551, 19.448], [3.924, 7.724, 19.916], [1.12, 2.362, 15.291], [5.716, 8.446, 13.879], [1.673, 5.568, 15.621], [6.034, 10.094, 16.975], [6.842, 3.87, 18.033], [5.139, 6.54, 13.485], [5.527, 4.493, 15.405], [9.776, 1.444, 16.12], [10.076, 6.695, 16.934], [8.206, 0.966, 14.626], [7.823, 10.07, 16.049], [4.583, 3.258, 16.983], [7.585, 2.746, 15.443], [2.776, 7.427, 17.234], [9.19, 4.651, 18.485], [10.232, 1.099, 13.422], [-0.126, 3.698, 13.382], [9.314, 10.402, 17.409]]}, "run_times": ["melt and quench of 2 cells with the learned potential PET-MAD, 64 runs (166 atoms): 2,159 to 4,455 s each on 4 vCPUs (AMD EPYC, Intel Xeon).", "r²SCAN relaxation, 127 runs (166 atoms): 387 to 5,953 s each on 16 vCPUs (AMD EPYC, Intel Xeon).", "HSE06 single point, 4 runs (166 atoms): 468 to 1,099 s each on 16 vCPUs (AMD EPYC, Intel Xeon)."]}